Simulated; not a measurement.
{"formula": "CdIn2F4", "space_group": "I4/mmm", "property": "effective masses", "method": {"name": "r²SCAN+rVV10 without spin–orbit coupling or phonons, as the bare bands' conductivity masses, averaged over each edge's carriers at 300 K", "program": "The DFT code and BoltzTraP2 26.3.1", "known_error": "In our tests against HSE06 with spin–orbit coupling, r²SCAN's mean masses were 8% off for the electrons of 12 semiconductors and 13% off for the holes of nine, which were mostly too light."}, "notes": ["A carrier's mass is the harmonic mean over directions.", "The distance to the next band is the least at one k-point, among the states within 0.1 eV of the edge.", "Coordinates of k are in the reciprocal axes of the conventional cell."], "caution": "The crystal's structure or ground state is in some doubt; see the notes after the results.", "structure": {"cell": {"a": 3.84, "c": 15.368}, "sites": [["Cd", "2a", 0, 0, 0], ["In", "4e", 0, 0, 0.3202], ["F", "8g", 0, 0.5, 0.0873]], "relaxed_in": "r²SCAN+rVV10", "starting_structure": "a calculated one from the Alexandria database"}, "values": {"electron_mass_mₑ": 0.28, "electron_masses_by_direction_mₑ": {"in the ab plane": 0.21, "along c": 1.2}, "electron_density_of_states_mass_mₑ": 0.74, "effective_density_of_conduction_states_at_300_K_per_cm3": 1.6e+19, "conduction_bottom_at": "zone-boundary point k = (0.5, 0.5, 0)", "distance_to_the_next_conduction_band_eV": 0.08, "hole_mass_mₑ": 0.58, "hole_masses_by_direction_mₑ": {"in the ab plane": 1.2, "along c": 0.29}, "hole_density_of_states_mass_mₑ": 2.0, "effective_density_of_valence_states_at_300_K_per_cm3": 7.3e+19, "valence_top_at": "near k = (0.13, 0.13, 0)", "distance_to_the_next_valence_band_eV": "over 3"}, "ground_state": {"method": "r²SCAN+rVV10", "program": "dft", "energy_above_hull_meV_per_atom": 0, "magnetic_order": "none"}, "notes_on_the_results": {"notes": ["Holes, whose edge lies at a point near k = (0.13, 0.13, 0): 1.20 mₑ in the ab plane and 0.29 along c, with a harmonic mean of 0.58. Their density-of-states mass, with all bands and valleys, is 2.04 mₑ. At the edge's own wavevector, the next band lies over 3 eV lower. Among the states within 0.1 eV of the edge, that vertical distance stays over 3 eV.", "The remaining notes are on the crystal's structure and ground state.", "At its size, the gap in r²SCAN+rVV10 is typically 20 to 40% too narrow, by our tests, and can be under half the real one."]}, "run_times": {"this_property": ["r²SCAN+rVV10 single point with band energies (7 atoms, 243 k-points, bands at 60 k-points): 16 s on 4 vCPUs (Intel Xeon).", "r²SCAN+rVV10 single point with band energies, 5 runs (7 atoms, 243 k-points): from 5 s (bands at 320 k-points) to 10 s (bands at 256 k-points) on 16 vCPUs, summing to 39 s.", "BoltzTraP2, band interpolation and Boltzmann transport (7 atoms, 3 bands, 736 irreducible k-points): 31 s on 4 vCPUs (Intel Xeon).", "Together these used 14 vCPU-minutes."]}}